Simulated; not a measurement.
{"formula": "KPO2NH", "space_group": "R-3", "property": "electric field gradients and quadrupole couplings", "method": {"name": "r²SCAN", "program": "dft", "known_error": "In our tests on 74 crystals, 83 quadrupole couplings of various elements lay typically 10% from the measured ones, and within 25% four times in five, though small ones can be far off."}, "notes": ["The gradients are for atoms at rest. Vzz is the tensor's principal value of largest size. A coupling is the size of eQVzz/h, for the isotope's tabulated quadrupole moment Q (Stone, IAEA, INDC(NDS)-0833, 2021). A site's number counts its element's sites in the structure's order.", "Our tests had no ²H, and no ¹⁴N in a molecule. Where water or a CH₃, NH₃ or NH₄ group turns, a measured coupling is an average, and can be far smaller.", "The remaining notes are on the crystal's structure and ground state.", "The gap in r²SCAN is typically 20 to 30% too narrow, by our tests."], "caution": "Some of these results are doubtful; see the notes after them.", "structure": {"cell": {"a": 12.641, "c": 10.174}, "sites": [["K", "18f", 0.0376, 0.2636, 0.0902], ["P", "18f", 0.0229, 0.1472, 0.6976], ["O", "18f", 0.029, 0.1749, 0.8411], ["O", "18f", 0.0392, 0.2437, 0.6], ["N", "18f", 0.0211, 0.1332, 0.3379], ["H", "18f", 0.0284, 0.1696, 0.43]], "relaxed_in": "r²SCAN", "starting_structure": "a calculated one from the Materials Project"}, "values": {"sites": {"K": {"Vzz_1e21_V_per_m2": -0.82, "asymmetry": 0.91, "isotope": "39K", "quadrupole_coupling_size_MHz": 1.2, "highest_NQR_line_MHz": 0.679}, "P": {"Vzz_1e21_V_per_m2": -5.05, "asymmetry": 0.69}, "O1": {"Vzz_1e21_V_per_m2": 7.23, "asymmetry": 0.26, "isotope": "17O", "quadrupole_coupling_size_MHz": 4.48, "highest_NQR_line_MHz": 1.33}, "O2": {"Vzz_1e21_V_per_m2": 7.36, "asymmetry": 0.05, "isotope": "17O", "quadrupole_coupling_size_MHz": 4.55, "highest_NQR_line_MHz": 1.37}, "N": {"Vzz_1e21_V_per_m2": -7.3, "asymmetry": 0.04, "Vzz_axis": "at 77° to the line to its nearest atom, an H", "isotope": "14N", "quadrupole_coupling_size_MHz": 3.61, "highest_NQR_line_MHz": 2.74}, "H": {"Vzz_1e21_V_per_m2": 3.02, "asymmetry": 0.15, "isotope": "2H", "quadrupole_coupling_size_MHz": 0.209, "highest_NQR_line_MHz": 0.165}}}, "ground_state": {"method": "r²SCAN", "program": "dft", "energy_above_hull_meV_per_atom": 0, "magnetic_order": "none"}, "notes_on_the_results": {"notes": ["Among the atoms of N, Vzz lies along 3 different directions.", "By Löwdin's projections, N's p orbital along the axis of Vzz holds 1.77 electrons, and the two across it 1.37 each on average. These counts move charge from anions to cations, so they compare only between sites with like neighbours, and to about 0.03 electron. In our tests such counts followed large changes of a gradient, but not always those of about 10%.", "Where the asymmetry is near 1, Vzz's sign and axis say little."]}, "run_times": {"this_property": ["r²SCAN single point with electric field gradients (36 atoms, 100 k-points): 10 s on 16 vCPUs (AMD EPYC).", "r²SCAN single point (36 atoms, 100 k-points): 17 s on 16 vCPUs (AMD EPYC).", "Together these used 7.2 vCPU-minutes."]}}